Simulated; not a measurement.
{"formula": "Sr2LaCoMnO7", "space_group": "Cm", "property": "electric field gradients and quadrupole couplings", "method": {"name": "r²SCAN+U (U = 2.3 eV on Co and 1.7 eV on Mn)", "program": "dft", "known_error": "In our tests on 74 crystals, none a known magnet or with a U, 83 quadrupole couplings lay typically 10% from the measured ones, but small ones can be far off, and in four salts with nearly degenerate d orbitals Fe's Mössbauer splittings were mostly 1.6 to 3 times too large."}, "notes": ["The gradients are for atoms at rest. Vzz is the tensor's principal value of largest size. A coupling is the size of eQVzz/h, for the isotope's tabulated quadrupole moment Q (Stone, IAEA, INDC(NDS)-0833, 2021). A site's number counts its element's sites in the structure's order.", "The gradients are those of the magnetic state, whose order, uneven filling of the orbitals or slight distortion can give a site a gradient or an asymmetry that the structure's symmetry forbids. Where it makes a site's atoms differ, the largest is given. An NQR line leaves out the hyperfine field of that order, which would split it.", "The remaining notes are on the crystal's structure and ground state.", "r²SCAN+U can choose the wrong magnetic order, or give one to a crystal that really has none.", "With a U, an order of the d orbitals can distort a crystal far more than it really does."], "caution": "Some of these results are doubtful; see the notes after them.", "values": {"sites": {"Sr1": {"Vzz_1e21_V_per_m2": -3.4, "asymmetry": 0.05, "isotope": "87Sr", "quadrupole_coupling_size_MHz": 25.1, "highest_NQR_line_MHz": 4.17}, "Sr2": {"Vzz_1e21_V_per_m2": 2.21, "asymmetry": 0.15, "isotope": "87Sr", "quadrupole_coupling_size_MHz": 16.3, "highest_NQR_line_MHz": 2.71}, "La": {"Vzz_1e21_V_per_m2": -10.2, "asymmetry": 0.09, "isotope": "139La", "quadrupole_coupling_size_MHz": 50.7, "highest_NQR_line_MHz": 10.9}, "Co": {"Vzz_1e21_V_per_m2": 11.9, "asymmetry": 0.05, "Vzz_axis": "at 54° to its shortest bond (to O)", "isotope": "59Co", "quadrupole_coupling_size_MHz": 121, "highest_NQR_line_MHz": 25.8}, "Mn": {"Vzz_1e21_V_per_m2": null}, "O1": {"Vzz_1e21_V_per_m2": 5.76, "asymmetry": 0.01, "isotope": "17O", "quadrupole_coupling_size_MHz": 3.57, "highest_NQR_line_MHz": 1.07}, "O2": {"Vzz_1e21_V_per_m2": 12.5, "asymmetry": 0.09, "isotope": "17O", "quadrupole_coupling_size_MHz": 7.73, "highest_NQR_line_MHz": 2.32}, "O3": {"Vzz_1e21_V_per_m2": 5.24, "asymmetry": 0.1, "isotope": "17O", "quadrupole_coupling_size_MHz": 3.24, "highest_NQR_line_MHz": 0.971}, "O4": {"Vzz_1e21_V_per_m2": 11.3, "asymmetry": 0.18, "isotope": "17O", "quadrupole_coupling_size_MHz": 6.97, "highest_NQR_line_MHz": 2.08}, "O5": {"Vzz_1e21_V_per_m2": 11.8, "asymmetry": 0.05, "isotope": "17O", "quadrupole_coupling_size_MHz": 7.33, "highest_NQR_line_MHz": 2.2}}}, "structure": {"cell": {"a": 5.441, "b": 5.433, "c": 10.364, "beta": 105.11}, "sites": [["Sr", "2a", 0, 0, 0], ["Sr", "2a", 0.1777, 0, 0.3601], ["La", "2a", 0.3648, 0, 0.7256], ["Co", "2a", 0.7765, 0, 0.5532], ["Mn", "2a", 0.584, 0, 0.1693], ["O", "2a", 0.4839, 0, 0.9676], ["O", "2a", 0.6781, 0, 0.3582], ["O", "2a", 0.8749, 0, 0.7544], ["O", "4b", 0.0311, 0.2497, 0.5629], ["O", "4b", 0.3334, 0.25, 0.1679]], "relaxed_in": "r²SCAN+U (U = 2.3 eV on Co and 1.7 eV on Mn)", "starting_structure": "a calculated one from the Alexandria database"}, "ground_state": {"method": "r²SCAN+U", "program": "dft", "energy_above_hull_meV_per_atom": 31, "magnetic_order": "ferromagnetic", "kind_of_order_is_decided_in_this_method": false}, "notes_on_the_results": {"notes": ["In 10²¹ V/m², Vzz comes out as −0.21 (asymmetry 0.26) at Mn. That isn't given as a value, since it changes much with the k-points.", "By Löwdin's projections, Co's d orbitals hold 7.12 electrons, and dxy + dx²−y² − (dxz + dyz)/2 − dz² is +0.42, with z along the axis of Vzz. These counts move charge from anions to cations, so they compare only between sites with like neighbours, and to about 0.03 electron. A positive imbalance makes Vzz more positive, but uneven p orbitals, which aren't counted, often outweigh it.", "At Sr1, Sr2, La, O1, O2, O3, O4 and O5, a coarser mesh of k-points may change the gradient by up to a quarter, or by 0.04 × 10²¹ V/m² where it is small.", "The remaining notes are on the crystal's structure and ground state.", "The crystal's structure is within 0.1 Å of space group I4mm.", "The crystal's relaxation began in space group I4mm with 12 atoms in the primitive cell, and didn't keep that symmetry.", "The magnetic order is undecided, since the lowest states are too close to rank with confidence.", "The electrons with a U may settle in several states, and this is the lowest that a search found in this cell.", "The crystal comes out as a metal with its U, which suits insulators: a U favours moments, and an order of charges or orbitals that would open a gap can be missed."]}, "run_times": {"this_property": ["r²SCAN+U single point with electric field gradients, 2 runs (12 atoms, spin-polarised): 96 s (648 k-points) and 2.9 min (1,296 k-points) on 16 vCPUs (AMD EPYC).", "r²SCAN+U single point (12 atoms, 648 k-points, spin-polarised): 1.9 min on 16 vCPUs (AMD EPYC).", "Together these used 1.7 vCPU-hours."]}}